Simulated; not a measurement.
{"formula": "CoMnCr2O6", "space_group": "R3", "property": "infrared spectrum", "method": {"name": "r²SCAN+U (U = 2.3 eV on Co, 1.7 eV on Mn and 1 eV on Cr), from the harmonic vibrations at Γ and the Born charges, with those charges from Berry phases, and with the electronic permittivity in HSE06", "program": "dft", "known_error": "In our tests of r²SCAN on 200 measured infrared and Raman lines of 41 crystals, half of the frequencies were within 1.6% and nine in ten within 7%, soft ones worst, but no intensity was compared with a measurement; none of those tests was on a magnet."}, "notes": ["In our tests HSE06's electronic permittivity was 5% below the measured one in MnO, and 7 to 25% below PBEsol+U's in four oxides.", "By symmetry, the optical modes are 9A + 9E, seen in both Raman and infrared spectra.", "Only a few kinds of bond are examined in naming a mode's motion, so it may also stretch others.", "The lines are at their harmonic, transverse frequencies. Stability away from Γ wasn't calculated. Intensities are areas, averaged over directions and for a mole of the formula as it's written. A relative one has the largest as 100. Brackets give the direction of the field that is absorbed. Only the main shares of the kinetic energy are given.", "The remaining notes are on the crystal's structure and ground state.", "In our tests on oxides, the gap in r²SCAN with a U missed measured ones by 0.5 eV on average, and was about as often too wide as too narrow.", "r²SCAN+U can choose the wrong magnetic order, or give one to a crystal that really has none."], "structure": {"cell": {"a": 4.991, "c": 13.526}, "sites": [["Co", "3a", 0, 0, 0], ["Mn", "3a", 0, 0, 0.486], ["Cr", "3a", 0, 0, 0.2886], ["Cr", "3a", 0, 0, 0.7948], ["O", "9b", 0.0157, 0.3003, 0.3919], ["O", "9b", 0.021, 0.6742, 0.5528]], "relaxed_in": "r²SCAN+U (U = 2.3 eV on Co, 1.7 eV on Mn and 1 eV on Cr)", "starting_structure": "a calculated one from the Alexandria database"}, "values": {"infrared_active_lines": 18, "strongest_line_cm-1": 529, "its_intensity_km_per_mol": 4259, "total_intensity_km_per_mol": 7770, "highest_polar_longitudinal_frequency_cm-1": 699, "lines": [{"frequency_cm-1": 177, "symmetry": "A (∥ c)", "relative_intensity": 1, "raman_active": true, "kinetic_energy": "Co 72%"}, {"frequency_cm-1": 243, "symmetry": "E (⊥ c)", "relative_intensity": 1, "raman_active": true, "kinetic_energy": "Co 73%"}, {"frequency_cm-1": 278, "symmetry": "A (∥ c)", "relative_intensity": 4, "raman_active": true, "kinetic_energy": "Cr 62%, Mn 26%"}, {"frequency_cm-1": 305, "symmetry": "E (⊥ c)", "relative_intensity": 0, "raman_active": true, "kinetic_energy": "Cr 73%, Mn 22%"}, {"frequency_cm-1": 332, "symmetry": "E (⊥ c)", "relative_intensity": 0, "raman_active": true, "kinetic_energy": "O 88%"}, {"frequency_cm-1": 364, "symmetry": "A (∥ c)", "relative_intensity": 13, "raman_active": true, "kinetic_energy": "O 56%, Cr 43%"}, {"frequency_cm-1": 399, "symmetry": "E (⊥ c)", "relative_intensity": 1, "raman_active": true, "kinetic_energy": "Cr 48%, Mn 34%, O 16%"}, {"frequency_cm-1": 419, "symmetry": "A (∥ c)", "relative_intensity": 4, "raman_active": true, "kinetic_energy": "O 50%, Cr 27%, Mn 21%"}, {"frequency_cm-1": 423, "symmetry": "E (⊥ c)", "relative_intensity": 2, "raman_active": true, "kinetic_energy": "O 92%"}, {"frequency_cm-1": 447, "symmetry": "A (∥ c)", "relative_intensity": 2, "raman_active": true, "kinetic_energy": "O 97%"}, {"frequency_cm-1": 490, "symmetry": "E (⊥ c)", "relative_intensity": 0, "raman_active": true, "kinetic_energy": "O 96%", "motion": "stretches Cr–O and Mn–O"}, {"frequency_cm-1": 521, "symmetry": "A (∥ c)", "relative_intensity": 39, "raman_active": true, "kinetic_energy": "O 65%, Cr 18%, Mn 17%", "motion": "stretches Cr–O"}, {"frequency_cm-1": 529, "symmetry": "E (⊥ c)", "relative_intensity": 100, "raman_active": true, "kinetic_energy": "O 74%", "motion": "stretches Cr–O and Mn–O"}, {"frequency_cm-1": 529, "symmetry": "A (∥ c)", "relative_intensity": 3, "raman_active": true, "kinetic_energy": "O 90%", "motion": "stretches Mn–O"}, {"frequency_cm-1": 575, "symmetry": "E (⊥ c)", "relative_intensity": 10, "raman_active": true, "kinetic_energy": "O 95%", "motion": "stretches Cr–O"}, {"frequency_cm-1": 608, "symmetry": "E (⊥ c)", "relative_intensity": 0, "raman_active": true, "kinetic_energy": "O 96%", "motion": "stretches Cr–O"}, {"frequency_cm-1": 614, "symmetry": "A (∥ c)", "relative_intensity": 0, "raman_active": true, "kinetic_energy": "O 99%", "motion": "stretches Mn–O"}, {"frequency_cm-1": 656, "symmetry": "A (∥ c)", "relative_intensity": 0, "raman_active": true, "kinetic_energy": "O 100%", "motion": "stretches Cr–O"}]}, "ground_state": {"method": "r²SCAN+U", "program": "dft", "energy_above_hull_meV_per_atom": 27, "magnetic_order": "ferrimagnetic"}, "notes_on_the_results": {"notes": ["The Born charges, as means over directions and each element's atoms, are 2.31 for Co, 4.04 for Mn, 3.10 for Cr and −2.09 for O. A line's dipole needn't follow from the mean Born charges, since their principal values run from 2.16 to 4.16 for Cr and from −3.12 to −1.00 for O."]}, "run_times": {"this_property": ["r²SCAN+U finite-difference Γ-point phonons with their ground state (10 atoms, 196 k-points, spin-polarised): 3.4 min on 16 vCPUs (AMD EPYC).", "r²SCAN+U single point with Berry-phase polarisation (10 atoms, 6×6×6 k-mesh, spin-polarised): 46 s on 4 vCPUs (Intel Xeon).", "r²SCAN+U single point with Berry-phase polarisation, 20 runs (10 atoms, 6×6×6 k-mesh, spin-polarised): 14 to 23 s each on 16 vCPUs, summing to 5.9 min.", "HSE06 single point (10 atoms, 4×4×4 k-mesh, spin-polarised): 59 s on 16 vCPUs (Intel Xeon).", "HSE06 DFPT permittivity and Born charges with their ground state (10 atoms, 4×4×4 k-mesh, further k-points of its own for the field's response, spin-polarised): 1.7 min on 16 vCPUs (AMD EPYC).", "Together these used 3.3 vCPU-hours."]}}